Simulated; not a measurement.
{"formula": "Sb2S3", "space_group": "Pnma", "property": "point defect", "of": {"defect": "N on S's site", "site": ["S", "4c", 0.376, 0.25, 0.5608]}, "method": {"name": "HSE06 supercell at one k-point, with the atoms relaxed from where r²SCAN+rVV10 left them after a search in PBEsol, and corrected for its size, with r²SCAN+rVV10's changes of energy in a larger supercell of 120 atoms", "program": "VASP 6.6.1, with our DFT code for the band gap and the permittivities, and pydefect 0.10.1 for the correction", "known_error": "Only two deep acceptors' levels were checked, which were 0.06 and 0.13 eV deeper than measured; those tests had no larger supercell and no relaxation in the hybrid."}, "notes": ["Charges from +3 to −1 were calculated, in a supercell of 60 atoms whose images lie 11.2 Å apart. There, at one mean-value k-point, away from Γ, VASP relaxed 58 defect structures with PBEsol, and then, with r²SCAN+rVV10, the best at each charge that the defect held. A relaxation stops, often at its first step in the second functional, once it is predicted to gain under 4 meV more in the first or 8 meV in the second, and that gain is counted. One that runs out of steps may have up to 50 meV left. The size correction (after Kumagai and Oba) uses a static permittivity of 11 to 123 by axis. Each of three sites of S had its own search through the charges. The numbers here are for the site S3, on which the defect costs least in r²SCAN+rVV10, to within 0.05 eV, at a charge of +3.", "Each charge's spin was chosen in PBEsol, at a k-point that splits degenerate levels, so a higher one may be the true one. Only the nearest neighbours are listed, so longer bonds may be left out. An element's sites are numbered in the order in which the structure lists them.", "The remaining notes are on the crystal's structure and ground state.", "The gap in r²SCAN+rVV10 is typically 20 to 30% too narrow, by our tests."], "caution": "Some of these results are doubtful; see the notes after them.", "structure": {"cell": {"a": 11.479, "b": 3.842, "c": 11.215}, "sites": [["Sb", "4c", 0.0289, 0.25, 0.1732], ["Sb", "4c", 0.3526, 0.25, 0.965], ["S", "4c", 0.0496, 0.25, 0.6223], ["S", "4c", 0.2045, 0.25, 0.3091], ["S", "4c", 0.376, 0.25, 0.5608]], "relaxed_in": "r²SCAN+rVV10", "starting_structure": "a calculated one from the Materials Project"}, "values": {"host_band_gap_eV": 1.81, "stable_charges": null, "transition_levels": [{"charges": "+3/+2", "above_valence_band_eV": null, "below_conduction_band_eV": null}, {"charges": "+2/-1", "above_valence_band_eV": null, "below_conduction_band_eV": null}]}, "ground_state": {"method": "r²SCAN+rVV10", "program": "our DFT code", "energy_above_hull_meV_per_atom": 0, "magnetic_order": "none"}, "notes_on_the_results": {"notes": ["VASP then relaxed the perfect cell and five of the defect's structures in HSE06, on the same lattice but without dispersion forces. The perfect cell's atoms moved by up to 0.05 Å, which gained 0.25 eV, and the defect's structures were given the same moves beforehand. The valence-band top is the perfect cell's highest level, moved by r²SCAN's step from its k-point to the true top. The gap of 1.81 eV is HSE06's by our DFT code on r²SCAN's structure, less the 0.01 eV by which relaxing narrowed it at the cell's k-point. These values leave out spin–orbit coupling, which narrows the ground state's gap by 0.05 eV.", "The study in r²SCAN has these doubts. The closed shell at a charge of +1 came out unstable beside a stable open one, from whose structure it wasn't started. So a lower form or spin of it may have been missed, and its energy and levels aren't settled. A charge of 0 may be stable too, since there is only a bound on its energy. The hybrid started only from its structures, so a level beside a charge of +1 isn't settled here either.", "With r²SCAN+rVV10, VASP also relaxed the states that are stable or nearly so in a larger supercell, of 120 atoms whose images lie 16.0 Å apart, and corrected them likewise. That changed their energies by +0.22 eV at +3, +0.07 eV at +2, −0.03 eV at +1 and −0.07 eV at −1. HSE06 wasn't run in that cell, and its energies at those charges are given the same changes.", "As the Fermi level rises through the gap, the defect's charge seems to go from +3 to +2, then −1. (+3/+2) isn't settled, and came out 0.43 eV above the valence-band top and 1.38 eV below the conduction-band bottom. (+2/−1) isn't settled: at a charge of 0, the search for a trapped hole found only one that has at most a quarter of its orbital on any one atom, and whose depth this method can't give. Whatever that state's energy, the charges +1 and −1 cross 0.38 eV above the valence-band top and 1.43 eV below the conduction-band bottom, so the acceptor level is at least that deep. The charge of +2 may not be stable at all, since the state at a charge of 0 may lie lower.", "Counting from the valence-band top, the study from r²SCAN+rVV10's energies, in HSE06's gap of 1.82 eV on r²SCAN's structure, has (+3/+2) at 0.37 eV; (+2/−1) unsettled at 0.48 eV. Not all of that study's levels are settled.", "At a charge of −1, it has 3 Sb at 2.10 Å, where S had 2 Sb at 2.52 Å, and lies 0.7 Å off the site, and one Sb atom has moved 0.9 Å towards the defect's site. At a charge of +2, with one unpaired electron and 56% of the atoms' spin on one N and one S, it has 1 S at 1.64 Å and 2 Sb at 2.18 Å, where S had 2 Sb at 2.52 Å, and lies 0.4 Å off the site, and one S atom has moved 2.3 Å towards the defect's site. At a charge of +3, with two unpaired electrons and 65% of the atoms' spin on one S and one N, it has 1 S at 1.56 Å and 2 Sb at 2.29 Å, where S had 2 Sb at 2.52 Å, and lies 0.6 Å off the site, and one S atom has moved 2.6 Å towards the defect's site.", "The defect's own relaxation in HSE06 gained 0.09 eV at +3, 0.06 eV at +2, 0.08 eV at +1 and 0.05 eV at −1.", "At a charge of +3 and −1 at least one starting structure didn't settle, or rearranged the whole cell, and is left out.", "The levels on the other sites are only for information, and are from r²SCAN+rVV10's energies in the first supercell, counted from HSE06's valence-band top. On S2 it costs 0.18 eV less in mid-gap, and has (+1/−1) at 0.36 eV. On S1 it costs 0.14 eV less in mid-gap, and has (+1/−1) unsettled at 0.30 eV. So a lower state on another site may have been missed.", "These further numbers aren't settled. A state at a charge of 0 isn't counted, since a carrier is held only weakly or loosely, and a distortion that wasn't calculated might trap it. If it is counted, then by HSE06's own states, at +3, +2, +1, 0 and −1, (0/−1) lies 1.01 eV inside the valence band, (+2/−1) lies 0.57 eV above the valence-band top and the uncounted state at a charge of 0 misses being stable by 1.58 eV.", "The remaining notes are on the crystal's structure and ground state.", "The crystal's relaxation began in space group Pmn2_1 with 20 atoms in the primitive cell, and ended within 0.03 Å of the higher symmetry of space group Pnma.", "Only estimates put some other structures of this formula higher, so one may still be lower. They rest partly on a stored DFT result in ABINIT's r²SCAN, shifted by a fit to the scale of our DFT code's r²SCAN+rVV10, and partly on a structure that a learned potential relaxed, and DFT didn't."]}, "run_times": {"this_property": ["Our DFT code, r²SCAN single point, 2 runs (20 atoms): 13 s (20 k-points) and 20 s (90 k-points) on 4 vCPUs (AMD EPYC).", "Our DFT code, r²SCAN single point with band energies (20 atoms, 20 k-points, bands at 59 k-points): 11 s on 16 vCPUs (AMD EPYC).", "Our DFT code, r²SCAN single point with band energies, 5 runs (20 atoms): from 13 s (20 k-points, bands at 4 k-points) to 18 s (48 k-points, bands at 4 k-points) on 4 vCPUs (AMD EPYC), summing to 80 s.", "Our DFT code, HSE06 single point with band energies (20 atoms, 32 k-points, bands at 2 k-points): 1.9 min on 32 vCPUs (AMD EPYC).", "Our DFT code, r²SCAN DFPT Γ-point phonons, permittivity and Born charges with their ground state (20 atoms, 32 k-points, 32-point k-mesh for the density and further k-points of its own for the field's response): 2.4 min on 16 vCPUs (AMD EPYC).", "Our DFT code, r²SCAN DFPT Γ-point phonons with their ground state (20 atoms, 126 k-points): 2.1 min on 16 vCPUs (AMD EPYC).", "pydefect, finite-size charge corrections, 80 runs: 2 to 5 s each on 4 vCPUs, summing to 3.2 min.", "Its runs, timed or not, include those on the perfect crystal, and the semilocal search for the defect's structures."]}}